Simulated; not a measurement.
{"formula": "VCoRhCu", "space_group": "F-43m", "property": "magnetocrystalline anisotropy and orbital moments", "method": {"name": "r²SCAN with spin–orbit coupling, in the projected form, by second variation, summed by tetrahedra", "program": "dft", "known_error": "On 20 ferromagnetic metals in our tests, given their measured structures and orders, it had the measured easy direction for 16 and the anisotropy constant within a factor of two for 10, but another order can reverse its sign. r²SCAN has no unique form for spins that can tilt. On 60 random magnets with small cells, in the DFT code but with smearing, older PAW data and coarser k-meshes, the spin–orbit part in its multicollinear form, which we trust less, differed from the projected form's by a median of 21%, and had the other sign for 6. In the projected form, second variation came within 10% of self-consistent runs for 56 of the 58 of those that had both."}, "notes": ["The anisotropy is for 0 K, and includes the dipolar energy. We haven't tested the orbital moments against measurements.", "The remaining notes are on the crystal's structure and ground state.", "r²SCAN puts the magnetic metals Cr, Fe and Co too low in energy beside many of their compounds, so one that has been made can seem unstable, most of all where that element is among its competing phases.", "r²SCAN can give a metal moments that are too large, or that the real one lacks, and can choose the wrong order."], "caution": "The crystal's structure or ground state is in some doubt; see the notes after the results.", "structure": {"cell": {"a": 5.808}, "sites": [["V", "4a", 0, 0, 0], ["Co", "4c", 0.25, 0.25, 0.25], ["Rh", "4d", 0.75, 0.75, 0.75], ["Cu", "4b", 0.5, 0.5, 0.5]], "relaxed_in": "r²SCAN", "starting_structure": "a calculated one from the Alexandria database"}, "values": {"anisotropy_constant_MJ_per_m3": -0.38, "anisotropy_energy_meV_per_magnetic_atom": -0.11, "easy_plane_at_right_angles_to": "b", "direction_is_clear_of_the_k_point_error": true, "orbital_moments_μB": {"spins along b": {"Co": 0.053, "Rh": 0.016}, "spins along a": {"Co": 0.051, "Rh": 0.015}}}, "ground_state": {"method": "r²SCAN", "program": "dft", "energy_above_hull_meV_per_atom": 92, "magnetic_order": "antiferromagnetic"}, "notes_on_the_results": {"notes": ["In the calculated order, spins are opposed in 2/3 of the Co–Co pairs at 4.11 Å and in none at 5.81 Å. The real crystal's pattern can be another.", "Spin–orbit coupling is added to the collinear state by second variation. In r²SCAN the spin moments within atomic spheres are Co ±1.48, Rh ±0.23 μB.", "The spins lie in the plane at right angles to b. Along b they cost 0.115 meV per magnetic atom more, so K = −0.376 MJ/m³, to within about 0.021 from the k-points and how they are summed. The order has less symmetry than the crystal, and this is for the domain whose spins are reversed by the shortest step along [011] and kept by that along [101].", "In meV per magnetic atom, the energy along a less that along b is made of −0.112 from spin–orbit coupling in second variation with smearing, +0.009 from removing the smearing and −0.012 from the dipolar fields between the atoms (without a sample's shape). Half the change in each element's spin–orbit energy is V +0.013, Co −0.089, Rh −0.040, Cu +0.010. That splits what two elements cause together equally between them, and would add up to the first part if second order were exact.", "Orbital moments are means over a site's atoms, projected on orthogonalised (Löwdin) atomic orbitals, in second variation, and positive where parallel to the atom's spin.", "The dipolar part is summed over the spin density of the run without spin–orbit coupling. It leaves out each atom's field on itself, taking an atom to be all the points that lie nearest to it.", "In its projected form, r²SCAN sees the spin density only along the direction that is being tested, so a tilt of the spins away from that direction has no exchange field.", "The finest k-mesh has 2,000 points. The directions' energies are summed on it by tetrahedra, which have no smearing but converge more slowly with the k-mesh. The density, the spin and orbital moments and the elements' shares have a Gaussian smearing of 0.1 eV. The PAW data and the cutoff, of 561 eV, are the defaults of the DFT code.", "The remaining notes are on the crystal's structure and ground state.", "In its magnetic order, a distortion strains the crystal by up to 1.5%, which is averaged out in the structure that is given."]}, "run_times": {"this_property": ["r²SCAN single point (16 atoms, 250 k-points, spin-polarised): 21 s on 8 vCPUs (Intel Xeon).", "NumPy and SciPy, dipolar sum over the spin density: 3 s on 8 vCPUs (Intel Xeon).", "r²SCAN single point with force-theorem magnetic anisotropy, continued from the converged state (16 atoms, 250 k-points, 2,000-point k-mesh for the non-self-consistent bands, spin-polarised): 6.6 min on 8 vCPUs (Intel Xeon).", "Together these used 56 vCPU-minutes."]}}